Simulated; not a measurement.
{"formula": "VNi5", "space_group": "C2/m", "property": "magnetic ground state among collinear orders", "method": {"name": "r²SCAN", "program": "dft", "known_error": "On metals of V to Ni other than oxides and halides in our tests, it told rightly whether a magnet has a net moment or is an antiferromagnet in 82 of 96, made strong magnets' net moments 14% too large on average, and gave moments to 13 of 22 that have no magnetic order. Its competing phases and elements may have used any of our builds. Put on one zero, their energies agreed within 0.13 meV per atom in nine of ten, but about one magnetic run in fifty ended in another state."}, "notes": ["The moments are spins alone, and a site's is that within a sphere whose radius is about 0.4 of its atom's shortest bond.", "A label such as Ni1 counts that element's sites, in the structure's order.", "Moments that are too large can reverse the polarisation's sign, as they do in iron.", "In our tests r²SCAN made most magnetic metals' net moments too large, a few by over half. A weak moment can be several times too large, and even a large one may not be real."], "caution": "Some of these results are doubtful; see the notes after them.", "values": {"magnetic_order": "ferromagnetic", "kind_of_order_is_decided_in_this_method": false, "net_moment_μB_per_formula_unit": 0.57, "magnetisation_T": 0.1, "site_moments_μB": {"V": -0.11, "Ni1": 0.25, "Ni2": 0.11, "Ni3": 0.15}, "spin_polarisation_at_fermi_level_percent": -23, "list_of_orders": [{"order": "spins opposed in 1/3 of the Ni3–Ni3 pairs at 3.46 Å", "energy_meV_per_magnetic_atom": -0.6}, {"order": "parallel spins", "energy_meV_per_magnetic_atom": 0}, {"order": "no moments", "energy_meV_per_magnetic_atom": 0.4}]}, "structure": {"cell": {"a": 7.902, "b": 3.453, "c": 4.983, "beta": 109.13}, "sites": [["V", "2a", 0, 0, 0], ["Ni", "2c", 0, 0, 0.5], ["Ni", "4i", 0.3352, 0, 0.1695], ["Ni", "4i", 0.3356, 0, 0.6694]], "relaxed_in": "r²SCAN", "starting_structure": "a calculated one from the Alexandria database"}, "ground_state": {"method": "r²SCAN", "program": "dft", "energy_above_hull_meV_per_atom": 21}, "notes_on_the_results": {"notes": ["By their coarse meshes of k-points, the list's energies can be several meV off.", "The polarisation is averaged over about 0.1 eV, and is negative since it favours the minority spin.", "The magnetic order is undecided, since the lowest states are too close to rank with confidence. One of them has opposed spins and no net moment, and the values are for another. DFT often gives a metal weak moments that the real one lacks, so this one's may not be real.", "No state is clearly lower than this one, of those found from 14 collinear starts. The list's distances and energies, per magnetic atom, are from rougher runs with fewer k-points, on the structure relaxed from parallel spins. With the two compared states relaxed and with the full k-points, the best other state lies 0.1 meV per magnetic atom lower. That is so slight that parallel spins are shown by convention. The atoms that count as magnetic here are 3/5 of the Ni."]}}